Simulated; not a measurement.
{"title": "Br₂ breaking its Br–Br bond, on bare hexagonal La₂O₃(0001)", "sort": "an etchant's dissociation", "process": "chemical etching, by neutral molecules or atoms in a vacuum, with no ions, light or solvent", "equation": "the surface + Br₂(g) → Br and Br, at the surface", "notation": "A star marks an atom that is bound to the rest of the solid, a dot a dangling bond, and (g) one molecule or atom in the gas.", "surface": "bare hexagonal La₂O₃(0001).", "molecules": ["Br₂, bromine"], "series": [{"series": "A molecule breaks one of its bonds on a bare surface (the surface: bare hexagonal La₂O₃(0001))", "what_changes": "the etchant", "here": "Br₂"}, {"series": "A molecule breaks one of its bonds on a bare surface (the etchant: Br₂)", "what_changes": "the surface and its site", "here": "bare hexagonal La₂O₃(0001)"}], "method": {"slab": "The slab was cut from the bulk crystal, with 2 layers of five planes, of which the lowest is held. Its back is bare and relaxed. For this record DFT relaxed all but the 45 held atoms of the slab's 90 (La₃₆O₅₄), in a periodic cell of 11.79 by 11.79 Å at 120° (1.20 nm²) that is 27.5 Å high. The cell's sides and the held atoms' places were set beforehand, with our DFT code, another plane-wave PAW code.", "dft": "Plane-wave PAW DFT in VASP 6.6.1, with a cutoff of 500 eV, the Γ point alone, Gaussian smearing of 0.01 eV and a dipole correction. Each gas is one molecule in a box, at the same cutoff. The PAW datasets are VASP's Br_GW, La_GW and O_GW_new, whose projectors are applied in real space on slabs. Structures were converged on r²SCAN+rVV10's own forces, to 0.03 eV/Å unless a doubt says otherwise, by our optimiser, in which a learned potential only chooses the next point. Each energy is then a single point from a fresh start, with its total moment held at a whole number. Where a closed shell on a slab had orbitals that polarise easily, or a narrow gap, a start with opposed moments was tried too, and a triplet if that won, if the gap was narrow or, in r²SCAN+rVV10, if one atom had filled and empty levels close together. A molecule with a small gap was tried at other total moments. Other methods began from r²SCAN+rVV10's moments, and on a slab kept an open shell's total. The lowest state is given, and that search can miss a lower one. The values in HSE06-D3(BJ), rev-vdW-DF2 and RPBE are such single points on r²SCAN+rVV10's structures, and not those methods' own minima or saddles. RPBE has no dispersion term, so can put a state that dispersion binds, as it does a large adsorbed molecule, far too high. Short launches in RPBE start each run, seed its spins, and print the charges of r²SCAN+rVV10's orbitals, which they then hold still. Their energies and forces, of which VASP can warn, aren't used. HSE06's exact exchange is on VASP's coarser grid (PRECFOCK = Fast), which by an estimate puts about 1% of such cases off by 0.02 to 0.05 eV, or over 10% of a small value.", "search": "Paths were searched with the potential PET-MAD (PET-MAD-S 1.6, learned from r²SCAN without spin), with D3(BJ) added. From 1 choice of reacting atoms it relaxed 112 poses with the bonds half made, tried to climb from 19 of them to saddles, and drove the bonds from 10 other starts, and found 8 paths, repeats included. 3 of the lowest paths were then tried in DFT. The record gives one that runs downhill from the gas if there is one, and otherwise the lowest, preferring those without side reactions. A lower path, or another reaction altogether, may exist. Any barrier between the gas and the path's start wasn't searched for in DFT. Beside those counts, a second search from 40 new starts, with another learned potential, offered DFT one further path. The lowest product was sought from poses of the whole gas, and then by 198 relaxations in another learned potential, with the fragments set down at random sites or as in like cases' products. DFT relaxed 2 of the forms that those searches gave. The times that are listed leave out those searches' runs on the potentials.", "zero_point_terms": "They are harmonic, from the vibrations of 11 atoms at and around the reacting bonds, with all the others held. DFT's are from central differences of 0.03 Å, which soften the turning of an X–H, so that a free H₂'s or HF's reads up to about 200i cm⁻¹. "}, "known_errors": ["This sort of step hasn't been checked against measurements. Where 17 saddles from the same search were set against experiments, mostly for small molecules on silicon and metals, r²SCAN+rVV10's energy from the gas was off by 0.38 eV on average (70% of their mean size), and too low in 16. These checks, and any counts of repeated searches, are from calculations in our DFT code, another code. The quickest 26 of 28 steps that were searched afresh in both codes had the same sort of outcome, though in one a search found only a part of the path. Their r²SCAN+rVV10 barriers and other energies differed by a mean 0.018 eV (under 2%), and by at most 0.05 eV but for two reaction energies (0.13 and 0.28 eV), whose searches probably found different products. The other 2 weren't compared.", "In a random 44 steps with a whole barrier, a harder search from another seed moved that by a mean 0.04 eV (3%), and lowered no highest saddle by over 0.05 eV, but in two it found only a barrier 0.3 or 0.5 eV (5 or 48%) higher. Of eight with a partial or stray path, it lowered one by 1.05 eV (75% of those barriers' mean). Of 11 with no barrier, it gave a saddle in one. ", "Energies are electronic ones, extrapolated to no smearing, with no zero-point, thermal or entropy terms and no spin–orbit coupling. They hold for this slab and coverage, and the slab's size wasn't varied for this case."], "doubts": ["Some of these results are doubtful; see the notes after them."], "reacting_bonds": {"mechanism_searched": "One Br–Br bond parts. The halves were drawn towards open atoms of the surface, but are free to end anywhere, or to part further.", "site_and_mechanism": "with Br drawn to La and Br to O", "bonds_to_break": ["Br91–Br92"], "pairs_that_the_search_drew_together": ["La73–Br91", "O82–Br92"]}, "outcome": "No saddle was found. The path rose to a shallow minimum 0.11 eV above its start. So as far as it was followed, the step needs only the rise to the path's end. The lowest product found is 2 Br.", "values": [{"quantity": "rise with no saddle", "definition": "The energy of the path's end less that of the path's start. r²SCAN+rVV10 found no saddle on the way. The other methods didn't test for one.", "eV": {"r²SCAN+rVV10": 0.11, "HSE06-D3(BJ)": 0.0, "rev-vdW-DF2": 0.2, "RPBE": 0.22}, "agreement": "The slab's 3 methods with dispersion span 0.20 eV, or 182% of r²SCAN+rVV10's value.", "zero_point_term_to_add_eV": {"r²SCAN+rVV10": 0.01}}, {"quantity": "adsorption energy, as an adduct", "definition": "The energy of the path's start less that of the reactants apart. It's negative where the gas binds, and includes the adduct's new bond (O82–Br92 at 2.06 Å). Only places near the reacting sites were searched.", "eV": {"r²SCAN+rVV10": -1.24, "HSE06-D3(BJ)": -1.28, "rev-vdW-DF2": -1.13, "RPBE": -0.3}, "agreement": "The slab's 3 methods with dispersion agree on the sign, and span 0.15 eV, or 12% of r²SCAN+rVV10's value. RPBE, without dispersion, has the same sign as r²SCAN+rVV10.", "zero_point_term_to_add_eV": {"r²SCAN+rVV10": 0.02}}, {"quantity": "reaction energy", "definition": "The energy of the path's end less that of the reactants apart. It's negative where the step releases energy. The product is the minimum in which this path ends, and may not be the lowest.", "eV": {"r²SCAN+rVV10": -1.13, "HSE06-D3(BJ)": -1.28, "rev-vdW-DF2": -0.93, "RPBE": -0.08}, "agreement": "The slab's 3 methods with dispersion agree on the sign, and span 0.35 eV, or 31% of r²SCAN+rVV10's value. RPBE, without dispersion, has the same sign as r²SCAN+rVV10.", "zero_point_term_to_add_eV": {"r²SCAN+rVV10": 0.03}}, {"quantity": "reaction energy to the lowest product found", "definition": "The same equation's energy, to the lowest product of a separate search over sites and conformers, which a learned potential proposed and DFT relaxed. No path to that product was calculated. This case's series take this value. In it Br91 is bonded to La75, La76 and La73; Br92 is bonded to O82, La73 and La79. The lowest product also has La57–O84 and La60–O87 formed, which its energy includes.", "eV": {"r²SCAN+rVV10": -1.21, "HSE06-D3(BJ)": -1.47, "rev-vdW-DF2": -0.93, "RPBE": -0.11}, "agreement": "The slab's 3 methods with dispersion agree on the sign, and span 0.54 eV, or 45% of r²SCAN+rVV10's value. RPBE, without dispersion, has the same sign as r²SCAN+rVV10."}], "states": {"about": "All of these are r²SCAN+rVV10's, unless a key names another method. An atom's number is its place in the cell, and a bonded neighbour is any atom within about 1.3 times the sum of the covalent radii, which at a saddle can be a mere contact. Energies count from the surface before the step, with any arriving gas far away. A slab's gap and edges are those of the whole thin slab at its k-points, surface states and underside included, so they aren't the material's own. Where a molecule has no bound empty level, its LUMO is a state of its box. The dipole is the whole cell's, and is positive where its positive end is on top. Bader's charges are from VASP's smooth valence density, in basins that critic2 found, and in tests lay up to 0.23 e from those of our DFT code (about 6% of Si's, and 10% of H's). ", "in_order": [{"state": "the surface before the step", "is": "a minimum", "bonded_neighbours_Å": {"La73": "O84 2.35, O82 2.35, O85 2.35, O64 2.72, O68 2.72, O67 2.72", "O82": "La73 2.35, La79 2.35, La74 2.35"}, "bader_charges_e": {"La73": 2.08, "O82": -1.37}, "gap_eV": {"r²SCAN+rVV10": 4.46, "HSE06-D3(BJ)": 5.38}, "band_edges_from_the_vacuum_eV": {"r²SCAN+rVV10": {"highest_filled": -5.8, "lowest_empty": -1.34}, "HSE06-D3(BJ)": {"highest_filled": -6.45, "lowest_empty": -1.07}}, "dipole_e_Å": 0.01}, {"state": "the arriving gas", "is": "a molecule of Br₂", "lengths_Å": {"Br91–Br92": 2.29}, "bonded_neighbours_Å": {"Br91": "Br92 2.29", "Br92": "Br91 2.29"}, "bader_charges_e": {"Br91": 0.0, "Br92": 0.0}, "homo_lumo_gap_eV": {"r²SCAN+rVV10": 2.64, "HSE06-D3(BJ)": 3.7}}, {"state": "the path's start", "is": "a minimum", "energy_eV": -1.24, "lengths_Å": {"Br91–Br92": 2.6, "La73–Br91": 4.81, "O82–Br92": 2.06}, "bonded_neighbours_Å": {"La73": "O84 2.30, O85 2.33, O82 2.57, O64 2.61, O68 2.66, O67 2.67, Br92 3.09", "O82": "Br92 2.06, La79 2.40, La74 2.57, La73 2.57", "Br91": "Br92 2.60, La77 3.21", "Br92": "O82 2.06, Br91 2.60, La73 3.09, La74 3.10, La77 3.65"}, "bader_charges_e": {"La73": 2.08, "O82": -1.13, "Br91": -0.44, "Br92": 0.07, "sum over the atoms from the gas": -0.36}, "gap_eV": {"r²SCAN+rVV10": 2.85, "HSE06-D3(BJ)": 3.91}, "dipole_e_Å": -0.46, "other_bonds_since_the_reactants": "La73–Br92, La74–Br92, La77–Br91 and La77–Br92 formed"}, {"state": "the path's end", "is": "a minimum", "energy_eV": -1.13, "lengths_Å": {"Br91–Br92": 3.16, "La73–Br91": 4.35, "O82–Br92": 1.89}, "bonded_neighbours_Å": {"La73": "O84 2.28, O85 2.34, O64 2.48, O67 2.60, O82 2.70, O68 2.86, Br92 2.99", "O82": "Br92 1.89, La79 2.55, La74 2.61, La73 2.70", "Br91": "La77 3.15, La76 3.33", "Br92": "O82 1.89, La73 2.99, La74 3.31"}, "bader_charges_e": {"La73": 2.05, "O82": -1.03, "Br91": -0.68, "Br92": 0.17, "sum over the atoms from the gas": -0.52}, "gap_eV": {"r²SCAN+rVV10": 2.39, "HSE06-D3(BJ)": 3.52}, "dipole_e_Å": -0.44, "other_bonds_since_the_reactants": "La58–O85, La73–Br92, La74–Br92, La76–Br91 and La77–Br91 formed"}]}, "structures": {"about": "Positions in Å of the reacting groups and the atoms that hold them, with the vacuum along +z. The minima and saddles are r²SCAN+rVV10's. The slab is periodic in its plane, so two bonded atoms may be printed a cell apart.", "the path's start": "O64 -0.01 0.09 14.22; O67 3.88 -0.11 14.12; O68 1.79 3.31 14.18; La73 1.99 1.07 15.60; La74 -0.04 4.59 15.60; La76 5.96 1.12 15.63; La77 3.92 4.53 15.82; La79 -1.99 1.12 15.69; O82 -0.07 2.23 16.60; O84 1.96 -1.14 16.26; O85 3.98 2.21 15.96; Br91 3.38 4.20 18.97; Br92 1.32 3.02 17.90", "the path's end": "O64 -0.03 0.10 14.25; O67 3.82 -0.33 14.12; O68 1.57 3.53 14.20; La73 1.98 0.97 15.41; La74 0.02 4.64 15.69; La76 5.96 1.18 15.78; La77 3.91 4.58 15.78; La79 -2.04 1.12 15.70; O82 0.00 2.25 16.73; O84 1.93 -1.13 16.28; O85 3.92 2.26 15.24; Br91 4.59 2.85 18.33; Br92 1.47 2.61 17.85"}, "notes_on_the_results": {"doubts": ["Another proposed path, which might be lower, came to nothing in DFT. The path has a hump, at which no saddle was found."]}, "run_times": ["search for the step's paths with the learned potential PET-MAD and D3(BJ) (92 atoms): 2,987 s on 16 vCPUs (AMD EPYC).", "starts for a second search with the learned potential PET-MAD and D3(BJ) (92 atoms): 368 s on 8 vCPUs (AMD EPYC).", "searches for saddles and their ends with a learned potential, and not DFT (92 atoms): 39 s on one shared H100.", "single points on a second search's paths with the learned potential PET-MAD and D3(BJ) (92 atoms): 106 s on 4 vCPUs (AMD EPYC).", "r²SCAN+rVV10 relaxation in VASP, with the learned potential PET-MAD choosing the steps, 6 runs (90 to 92 atoms): 772 to 11,813 s each on 32 vCPUs (AMD EPYC, Intel Xeon).", "r²SCAN+rVV10 single point in VASP, after a rough start in RPBE, 7 runs (90 to 92 atoms): 560 to 8,165 s each on 32 vCPUs (AMD EPYC, Intel Xeon).", "r²SCAN+rVV10 relaxation of a molecule in VASP, with the learned potential PET-MAD choosing the steps (2 atoms): 223 s on 8 vCPUs (AMD EPYC).", "r²SCAN+rVV10 single point of a molecule in VASP, after a rough start in RPBE (2 atoms): 199 s on 8 vCPUs (AMD EPYC).", "r²SCAN+rVV10 search for saddles and their ends in VASP, with the learned potential PET-MAD choosing the steps (92 atoms): 64,260 s on 32 vCPUs (AMD EPYC).", "rev-vdW-DF2 single point in VASP, after a rough start in RPBE, 4 runs (90 to 92 atoms): 650 to 786 s each on 16 vCPUs (AMD EPYC).", "RPBE single point in VASP, after a rough start in RPBE, 4 runs (90 to 92 atoms): 582 to 829 s each on 16 vCPUs (AMD EPYC).", "HSE06-D3(BJ) single point in VASP, after a rough start in RPBE, 4 runs (90 to 92 atoms): 943 to 1,465 s each on 32 vCPUs (AMD EPYC).", "rev-vdW-DF2 single point of a molecule in VASP, after a rough start in RPBE (2 atoms): 129 s on 8 vCPUs (Intel Xeon).", "RPBE single point of a molecule in VASP, after a rough start in RPBE (2 atoms): 41 s on 8 vCPUs (AMD EPYC).", "HSE06-D3(BJ) single point of a molecule in VASP, after a rough start in RPBE (2 atoms): 54 s on 8 vCPUs (Intel Xeon).", "r²SCAN+rVV10 force constants by finite differences in VASP, 3 runs (90 to 92 atoms): 8,496 to 18,821 s each on 32 vCPUs (AMD EPYC, Intel Xeon).", "r²SCAN+rVV10 force constants by finite differences in VASP (2 atoms): 281 s on 8 vCPUs (AMD EPYC)."]}